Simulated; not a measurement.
{"material": "Hf0.5Zr0.5O2 with Mn on 9.38% of the cation sites and compensating vacancies on 4.69% of the O sites, stress-free", "series": ["Hf0.5Zr0.5O2 with 3 X on cation sites and 3 anion vacancies, in a cell of 32 formula units, stress-free: the element X changes", "Hf0.5Zr0.5O2 with n Mn on cation sites and n anion vacancies, in a cell of 32 formula units, stress-free: the number n changes", "Fluorite oxides with 3 Mn on cation sites and 3 anion vacancies, in a cell of 32 formula units, stress-free: the host changes"], "method": "Plane-wave PAW DFT in our DFT code, with static nuclei, in a neutral periodic cell of 32 formula units, Zr15Hf14Mn3O61. Structures were searched with the learned potential PET-MAD, which also proposed the steps, and relaxed on r²SCAN+rVV10's forces at the k-point (¼, ¼, ¼). Values in r²SCAN, PBEsol and LDA are each relaxed again in that functional, on its own lattice, and HSE06's are single points on the r²SCAN+rVV10 structures. Energies, gaps and charges are taken on four k-points that include Γ, after a search for lower electronic states, which also tries spin in the main method, and in the others if the gap is narrow. A gap is between the last filled and the first empty level there, a defect's included. The smooth cutoff is centred at 570 eV, or 510 eV in HSE06. The cell's edges are free and its angles held. The polar phase's long axis is a, its polar and spacer layers alternate along b, and its polar axis is c. Space groups are those of the pure oxides. The starting state was tested for a plateau by relaxing its atoms further, towards 0.001 eV/Å, and then its cell if they moved, and any fall of over 0.5 meV per formula unit was kept. The reversed states and any minimum on a route weren't tested so. The cations are in one fixed quasi-random arrangement. The moments of Mn start high and parallel, and there is no Hubbard U. The search for lower states seldom changes that order, though opposed moments can lie lower, and by unlike amounts in different structures. Coordinations are Hoppe's effective ones, with their weighted bond lengths. The dopants' and vacancies' sites aren't searched again in the reversed state, so it can differ in energy. Uniform reversal is a climbing elastic band on which the rows of anions along c are held in step, as is the ions' net shift along a and b. The atoms are otherwise free. A barrier is its top over the starting state. That top wasn't tested for a second unstable direction, so a lower way may lie beside it. The polarisation is half the charge that a reversal moves along c, by Berry phases. Those phases, and the images' and the reversed state's energies, are at (¼, ¼, ¼). The steepest slope is the field along c at which the band's own path would run downhill throughout. Nothing is relaxed in a field, so it only estimates the intrinsic coercive field. Real films switch by nuclei and moving walls, at lower fields.", "known_errors": ["The checks against measurements give mean differences, for r²SCAN+rVV10 unless another method is named. Our marks were set beforehand. A value's is in brackets, and changes between compositions or stresses have to be within 50% of their size, with 80% going the right way.", "The polarisation by the tetragonal route, against spontaneous ones inferred from Y-doped HfO2 films: 12% off on 3 values (mark 20%). This met our marks.", "That polarisation, against √3 times the remanent one of (111) HfO2 films with Ce, Y or Zr: 2.1 times as large on 5 values (mark 20%); the changes are 46% off; 2 of 2 go the right way. This missed our marks. A remanent value counts only the part of a film that is polar and switches.", "The steepest slope of a uniform reversal's energy against its polarisation, on the route where it's least, against the coercive fields along c of (111) HfO2 films with Ce, Y or Zr: 7.7 times as large on 5 values (mark 50%). This missed our marks. Films switch by nuclei and moving walls.", "Barriers have no measured values. Other dopants weren't checked, nor the effects of vacancies or strain.", "VASP's r²SCAN+rVV10 differs by 4% on 22 barriers (of 74 meV per formula unit on average).", "In undoped crystals, on 24 barriers (of 106 meV per formula unit on average), the differences from the RPA are 5% for r²SCAN+rVV10, 7% for r²SCAN, 5% for PBEsol, 9% for LDA and 12% for HSE06.", "The free path is searched twice, the second time harder, and the lower sound one is kept. ", "Our DFT code warns that the Berry phases' mesh is coarse, but 2×2×4 k-points changed 15 polarisations by 0.3% at most.", "Another quasi-random arrangement of the dopants changed 48 uniform barriers by 11% on average, and 37 meV per formula unit at most."], "starting_state": {"r²SCAN+rVV10": {"a_b_c_A": [5.213, 5.048, 5.077], "volume_per_cation_site_A3": 33.4, "by_element": {"Mn": {"coordination": 5.2, "bond_A": 2.155, "bader_charge_e": 1.52}, "Hf": {"coordination": 6.4, "bond_A": 2.116, "bader_charge_e": 2.71}, "Zr": {"coordination": 6.6, "bond_A": 2.14, "bader_charge_e": 2.69}, "O": {"coordination": 3.4, "bond_A": 2.131, "bader_charge_e": -1.36}}, "mean_anion_shifts_from_fluorite_A": {"tetragonal_along_a": 0.306, "polar_along_c": 0.238, "antipolar_along_c": 0.242}, "moment_muB": 15.0}, "gap_eV": {"r²SCAN+rVV10": 1.62, "HSE06": 3.17}}, "uniform_reversal": {"by the tetragonal structure": {"motion": "The threefold oxygens go back through their fluorite sites, and the same layers end polar.", "no_band_to_a_reversed_state": "In r²SCAN+rVV10 the reversed state relaxed to a structure nearer to the tetragonal phase. It ended 0.32 Å rms from the pure tetragonal phase, with 2 atoms over 0.7 Å from its sites, and 20% of the way to the antipolar phase.", "r²SCAN+rVV10": {"tetragonal_minimum": "a distorted one, in which only 66% of the Hf and Zr that could have eight bonds keep them", "anions'_mean_travel_against_the_cations_A": 0.275, "effective_charge_of_an_anion_over_that_travel_e": -1.97, "images": {"charge_switched_uC_per_cm2": [0.0, 7.4, 15.4, 24.9, 34.3, 43.4, 49.5], "energy_meV_per_formula_unit": [0.0, 7.4, 12.7, 8.2, -5.4, -19.7, -26.9], "largest_force_left_eV_per_A": 0.07}}, "top": {"r²SCAN+rVV10": {"a_b_c_A": [5.178, 5.069, 5.079], "volume_per_cation_site_A3": 33.33, "by_element": {"Mn": {"coordination": 5.4, "bond_A": 2.168, "bader_charge_e": 1.53}, "Hf": {"coordination": 6.5, "bond_A": 2.126, "bader_charge_e": 2.72}, "Zr": {"coordination": 6.4, "bond_A": 2.133, "bader_charge_e": 2.69}, "O": {"coordination": 3.4, "bond_A": 2.134, "bader_charge_e": -1.36}}, "mean_anion_shifts_from_fluorite_A": {"tetragonal_along_a": 0.266, "polar_along_c": 0.149, "antipolar_along_c": 0.133}, "moment_muB": 15.0}, "gap_eV": {"r²SCAN+rVV10": 2.03, "HSE06": 3.57}}}, "with the layers changing roles": {"motion": "The spacer layers turn polar as the polar ones turn into spacers. Halfway is the Pbcn structure, or the tetragonal one where the antipolar shift vanishes.", "no_band_to_a_reversed_state": "In r²SCAN+rVV10 the reversed state relaxed to a structure nearer to the tetragonal phase. It ended 0.29 Å rms from the pure tetragonal phase, with 0 atoms over 0.7 Å from its sites, and 18% of the way to the antipolar phase."}, "across the cation planes": {"motion": "The threefold oxygens go on through a plane of cations, by the Pbcm structure. That moves charge the opposite way to the other two routes.", "no_band_to_a_reversed_state": "In r²SCAN+rVV10 the reversed state relaxed to a structure nearer to the tetragonal phase. It ended 0.33 Å rms from the pure tetragonal phase, with 4 atoms over 0.7 Å from its sites, and 23% of the way to the antipolar phase."}}, "run_times": ["tighter r²SCAN+rVV10 relaxations of the phases in our DFT code, 13 runs (93 atoms): 115 to 530 s each on 8 vCPUs (AMD EPYC, Intel Xeon).", "one route's r²SCAN+rVV10 relaxations and elastic bands in our DFT code, with starts and steps from PET-MAD, 3 runs (93 atoms): 749 to 3,131 s each on 8 vCPUs (AMD EPYC, Intel Xeon).", "r²SCAN+rVV10 single points in our DFT code, with a search for lower electronic states and Bader charges (93 atoms): 2,264 s on 16 vCPUs (AMD EPYC 9755).", "the phases, bands and saddle relaxed again in r²SCAN, in our DFT code, with steps from PET-MAD (93 atoms): 1,164 s on 8 vCPUs (Intel Xeon).", "tighter r²SCAN relaxations of the phases in our DFT code (93 atoms): 700 s on 8 vCPUs (Intel Xeon).", "r²SCAN single points in our DFT code, with a search for lower electronic states (93 atoms): 878 s on 16 vCPUs (Intel Xeon).", "the phases, bands and saddle relaxed again in PBEsol, in our DFT code, with steps from PET-MAD (93 atoms): 584 s on 8 vCPUs (Intel Xeon).", "tighter PBEsol relaxations of the phases in our DFT code (93 atoms): 774 s on 8 vCPUs (Intel Xeon).", "PBEsol single points in our DFT code, with a search for lower electronic states (93 atoms): 215 s on 16 vCPUs (AMD EPYC).", "the phases, bands and saddle relaxed again in LDA, in our DFT code, with steps from PET-MAD (93 atoms): 811 s on 8 vCPUs (Intel Xeon).", "tighter LDA relaxations of the phases in our DFT code (93 atoms): 828 s on 8 vCPUs (Intel Xeon).", "LDA single points in our DFT code, with a search for lower electronic states (93 atoms): 255 s on 16 vCPUs (AMD EPYC).", "HSE06 single points in our DFT code, with a search for lower electronic states (93 atoms): 6,777 s on 16 vCPUs (Intel Xeon 6975P-C).", "r²SCAN+rVV10 single points in our DFT code, with a search for lower electronic states and Berry phases (93 atoms): 563 s on 16 vCPUs (AMD EPYC).", "r²SCAN+rVV10 single points in our DFT code, with a search for lower electronic states, 2 runs (93 atoms): 424 to 859 s each on 16 vCPUs (AMD EPYC 9R45, Intel Xeon)."]}